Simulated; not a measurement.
{"formula": "Ba3CrO6", "space_group": "Cmc2_1", "property": "band gap", "method": {"name": "HSE06, without phonons or spin–orbit coupling, but for the values that name the coupling", "program": "dft", "known_error": "In our tests on eight compounds of Cr, Fe, Co or Ni without moments, HSE06's gap was always wider than the measured one, by 0.5 to 2.3 eV, about as much as it lay above plain r²SCAN's."}, "notes": ["HSE06's band edges were sought on its k-mesh, at points where the ground state's bands lie at or near their edges, and where its own levels pointed to a narrower gap. So a place that symmetry doesn't fix is usually taken from those bands, and is only rough.", "Coordinates of k are in the reciprocal axes of the conventional cell."], "structure": {"cell": {"a": 10.083, "b": 12.743, "c": 6.285}, "sites": [["Ba", "4a", 0, 0.0964, 0], ["Ba", "8b", 0.206, 0.4017, 0.0157], ["Cr", "4a", 0, 0.3142, 0.5646], ["O", "4a", 0, 0.3038, 0.3037], ["O", "4a", 0, 0.4385, 0.6426], ["O", "8b", 0.1315, 0.2579, 0.6694], ["O", "8b", 0.1624, 0.0046, 0.2599]], "relaxed_in": "r²SCAN", "starting_structure": "a calculated one from the Alexandria database"}, "values": {"band_gap_eV": 1.86, "gap_type": "indirect, but nearly direct", "valence_top_at": "zone-boundary point k = (0, 1, 0)", "conduction_bottom_at": "near k = (0, 0, 0.22)", "least_direct_gap_eV": 1.87, "least_direct_gap_at": "Γ", "band_gap_with_spin_orbit_eV": 1.86}, "ground_state": {"method": "r²SCAN", "program": "dft", "energy_above_hull_meV_per_atom": 18, "band_gap_eV": 0.94, "magnetic_order": "none"}, "notes_on_the_results": {"notes": ["Spin–orbit coupling doesn't change the gap in r²SCAN on this structure, and so is taken not to change HSE06's."]}, "run_times": {"this_property": ["HSE06 single point with band energies (20 atoms, 54 k-points, bands at 6 k-points): 48 s on 32 vCPUs (AMD EPYC).", "r²SCAN+SOC single point with band energies (20 atoms, 48 k-points, with a search for the band edges over many further k-points): 94 s on 16 vCPUs (AMD EPYC).", "Together these used 51 vCPU-minutes.", "Of these, the runs added for a study of the band edges with spin–orbit coupling (methods run: r²SCAN+SOC) used 25 vCPU-minutes.", "A calculation may also rest on runs that weren't added for it."]}}